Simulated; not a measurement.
{"formula": "Mn2HfTaO8", "space_group": "Cmmm", "property": "magnetic ground state among collinear orders", "method": {"name": "r²SCAN+U (U = 1.7 eV on Mn)", "program": "dft", "known_error": "On oxides and halides with a U in our tests, it told rightly whether a magnet has a net moment or is an antiferromagnet in 158 of 184, missed measured ordered moments by 0.3 μB on average, and gave an order to 10 of 11 that really have none. Its competing phases and elements may have used any of our builds. Put on one zero, their energies agreed within 0.13 meV per atom in nine of ten, but about one magnetic run in fifty ended in another state."}, "notes": ["The moments are spins alone, and a site's is that within a sphere whose radius is about 0.4 of its atom's shortest bond.", "The values with spin–orbit coupling rest on a further run, with no atom moved and the spins started along c. All the others leave it out."], "caution": "Some of these results are doubtful; see the notes after them.", "values": {"magnetic_order": "antiferromagnetic", "kind_of_order_is_decided_in_this_method": true, "net_moment_μB_per_formula_unit": 0.0, "site_moments_μB": {"Mn": [3.07, -3.07]}, "with_spin_orbit": {"sizes_of_spin_moments_μB": {"Mn": 3.07}}, "without_it_on_the_same_k_points": {"sizes_of_spin_moments_μB": {"Mn": 3.07}}, "list_of_orders": [{"order": "the ground state's order (spins opposed in all of the Mn–Mn pairs at 3.05 Å and all at 4.67 Å)", "energy_meV_per_magnetic_atom": -12.9}, {"order": "spins opposed in half of the Mn–Mn pairs at 3.05 Å and none at 4.67 Å", "energy_meV_per_magnetic_atom": -6.1}, {"order": "spins opposed in all of the Mn–Mn pairs at 3.05 Å and none at 4.67 Å", "energy_meV_per_magnetic_atom": -0.4}, {"order": "parallel spins", "energy_meV_per_magnetic_atom": 0}]}, "structure": {"cell": {"a": 6.535, "b": 6.656, "c": 6.093}, "sites": [["Mn", "4k", 0, 0, 0.2502], ["Hf", "2b", 0.5, 0, 0], ["Ta", "2c", 0.5, 0, 0.5], ["O", "4g", 0.1827, 0, 0], ["O", "4h", 0.1909, 0, 0.5], ["O", "8n", 0, 0.3025, 0.26]], "relaxed_in": "r²SCAN+U (U = 1.7 eV on Mn)", "starting_structure": "a calculated one from the Alexandria database"}, "ground_state": {"method": "r²SCAN+U", "program": "dft", "energy_above_hull_meV_per_atom": 71}, "notes_on_the_results": {"notes": ["By their coarse meshes of k-points, the list's energies can be several meV off.", "Spins are opposed in all of the Mn–Mn pairs at 3.05 Å. The spins form alternating (011) layers, 2.2 Å apart.", "This is the lowest state found from 12 collinear starts. The list's distances and energies, per Mn, are from rougher runs with fewer k-points, on the structure relaxed from parallel spins. With the two compared states relaxed and with the full k-points, this state lies 7.4 meV per Mn below parallel spins. The list leaves out further states, from +1.6 up.", "The electrons with a U may settle in several states, and this is the lowest that a search found in this cell.", "The ground state's Fermi level lies about 0.7 eV above a gap of about 0.5 eV, with 2 electrons between them for every 24 atoms.", "The crystal comes out as a metal with its U, which suits insulators: a U favours moments, and an order of charges or orbitals that would open a gap can be missed."]}}